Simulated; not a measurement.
{"formula": "TaZn3Ga3", "space_group": "R-3m", "property": "Bader charges", "method": {"name": "r²SCAN, with Bader's analysis of the density", "program": "our DFT code", "known_error": "In our tests on over 100 crystals, our DFT code's and VASP's mean charges of an element differed by 0.01 e in the median, and by about 0.3 e at most, in perchlorates, where our DFT code's match a calculation with all the electrons."}, "notes": ["A Bader charge is not an oxidation state: in a salt it's usually smaller, and in an alloy it also counts how the atoms share the space.", "Our own script averages the atoms' charges, and gives any maximum of the density on a bond between two like atoms of a non-metal or metalloid to those atoms.", "Electrons between the atoms, as in an electride, count as an atom's unless the density has a maximum there.", "The values leave out spin–orbit coupling."], "values": {"mean_charges_e": {"Ta": 0.74, "Zn": -0.07, "Ga": -0.18}, "mean_basin_volumes_Å3": {"Ta": 15.9, "Zn": 16.1, "Ga": 17.4}}, "structure": {"cell": {"a": 5.405, "c": 13.778}, "sites": [["Ta", "3a", 0, 0, 0], ["Zn", "9d", 0.5, 0, 0.5], ["Ga", "9e", 0.5, 0, 0]], "relaxed_in": "r²SCAN", "starting_structure": "a calculated one, made by putting other elements into a structure from the Materials Project or the Crystallography Open Database and relaxing it with the learned potential PET-OMat"}, "ground_state": {"method": "r²SCAN", "program": "our DFT code", "energy_above_hull_meV_per_atom": 0, "magnetic_order": "none"}, "run_times": {"this_property": ["Our DFT code, r²SCAN single point with Bader charges (7 atoms, 9×9×9 k-mesh): 21 s on 4 vCPUs (AMD EPYC)."]}}